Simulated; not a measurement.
{"formula": "SrLaAsSe", "space_group": "R3m", "property": "point defect", "of": {"defect": "Sr vacancy"}, "method": {"name": "r²SCAN+rVV10 supercell at one k-point, searched from several starting structures in PBEsol, corrected for its size, and set against HSE06's band edges", "program": "VASP 6.6.1, with our DFT code for the band edges and the permittivity, and pydefect 0.10.1 for the correction"}, "notes": ["Charges from +4 to −2 were calculated, in a supercell of 48 atoms whose images lie 11.7 Å apart. There, at one mean-value k-point, away from Γ, VASP relaxed 28 defect structures with PBEsol, and then, with r²SCAN+rVV10, the best at each charge that the defect held. A relaxation stops, often at its first step in the second functional, once it is predicted to gain under 4 meV more in the first or 8 meV in the second, and that gain is counted. One that runs out of steps may have up to 50 meV left. The size correction (after Kumagai and Oba) uses a static permittivity of 14.8 to 19.6 by axis.", "Only the nearest neighbours are listed, so longer bonds may be left out.", "The remaining notes are on the crystal's structure and ground state.", "The gap in r²SCAN+rVV10 is typically 20 to 30% too narrow, by our tests."], "caution": "Some of these results are doubtful; see the notes after them.", "values": {"host_band_gap_eV": 1.36, "stable_charges": null, "transition_levels": [{"charges": "0/-2", "above_valence_band_eV": null, "below_conduction_band_eV": null}], "formation_energy_with_fermi_level_at_valence_band_top_eV": {"0": null, "-2": 3.87}, "formation_energy_with_fermi_level_in_mid_gap_eV": 2.5, "growth_for_these_energies": {"favours_the_defect": "most", "chemical_potentials_from_elements_at_0_K_eV": {"Sr": -3.0}, "in_equilibrium_with": ["the phases into which the crystal would decompose, in its place", "solid LaAs from the Materials Project", "solid SrSe from the Materials Project", "solid LaAsSe (structure by analogy)"]}, "opposite_growth": {"chemical_potentials_from_elements_at_0_K_eV": {"Sr": -0.15}, "in_equilibrium_with": ["the phases into which the crystal would decompose, in its place", "solid LaAs from the Materials Project", "solid SrSe from the Materials Project", "solid La₆As₅Se from Alexandria", "solid Sr₃LaAs₃ from Alexandria"], "adds_to_formation_energy_eV": 2.85}}, "structure": {"cell": {"a": 4.402, "c": 21.583}, "sites": [["Sr", "3a", 0, 0, 0], ["La", "3a", 0, 0, 0.4933], ["As", "3a", 0, 0, 0.753], ["Se", "3a", 0, 0, 0.2456]], "relaxed_in": "r²SCAN+rVV10", "starting_structure": "a calculated one from the Alexandria database"}, "ground_state": {"method": "r²SCAN+rVV10", "program": "our DFT code", "energy_above_hull_meV_per_atom": 65, "magnetic_order": "none"}, "notes_on_the_results": {"notes": ["Aligned by the mean electrostatic potential, HSE06's valence-band top lies 0.18 eV below r²SCAN+rVV10's, and its conduction-band bottom 0.08 eV above r²SCAN+rVV10's, whose gap is 1.10 eV with the supercell's settings. Unless it is said below, a deep level stays put while those edges move, so its depth changes by that edge's shift.", "The level (0/−2) isn't given: a further hole may well be held like the one before it, but this method can't show how deeply.", "At a charge of −2, its 3 nearest As (at first 3.15 Å away) move about 0.05 Å outwards, and its 3 nearest Se (at first 3.17 Å away) move about 0.1 Å outwards. At a charge of +2, one As atom nearby moves 2.5 Å towards the site, and then has 2 As at 2.51 Å.", "At a charge of +4 it or the atoms near it can rearrange, but the best such structure that was found misses being stable by 0.26 eV where it comes nearest: one As atom nearby moves 3.5 Å, into the empty site, and then has 2 As at 2.46 Å and 1 Se at 2.75 Å.", "These energies put the crystal 65 meV per atom above its competing phases of other formulas, so it is taken as level with them, which narrows the chemical potentials' range or fixes them.", "The following capture's numbers are only for information, and aren't settled, since one of its two states is never stable. At a charge of −1 the defect can capture an electron from the conduction-band bottom, which frees 0.81 eV. The atoms then move, by 3.2 amu^½ Å in mass-weighted distance, and give 0.40 eV to phonons, so the emission peaks at 0.41 eV. Of that relaxation, 0.13 eV is the correction for the cell's size, mostly for the ions' polarisation beyond it. The motion and its forces are only those within the cell. By the forces that set off that motion, the phonons' mean energy is 18 meV, and so the Huang–Rhys factor is 22. That makes the band 0.20 eV wide at half its height in the cold, and 0.35 eV at 300 K. The two states' parabolas cross 0.11 eV up, which is the classical barrier to capture without light. Any error in HSE06's gap passes into these energies. This capture is at the level (−1/−2), 0.55 eV above the valence-band top and 0.81 eV below the conduction-band bottom. That isn't among the levels above, since the state at a charge of −1 misses being stable by 0.02 eV where it comes nearest. In that state the hole traps itself. 47% of its orbital is on one As, with 14% on one La and 8% on another As, up to 4.3 Å away. The first As's 3 bonds to La, of 2.94 Å, lengthen by between 0.10 and 0.14 Å, and its 2 bonds to Sr, of 3.12 Å, lengthen by 0.05 Å.", "At a charge of 0 or above, the vacancy's holes can bond the anions around it in many ways. So further starting structures brought those anions together, or moved one towards the empty site. The most promising new structures, if any, were also relaxed in r²SCAN+rVV10, and count where it finds them clearly lower. A still lower one isn't ruled out. Much of the conduction-band bottom lies on La, whose 4f levels r²SCAN+rVV10 misplaces, so the defect's levels are less sure than usual.", "These further numbers aren't settled. A state at a charge of +3 isn't counted, since this method can't put a further, loosely held hole on the same footing as the trapped first one. If it is counted, then by r²SCAN+rVV10's own states, at +4, +3, +2, +1, 0, −1 and −2, without the trapped one, the metastable (0/−1) lies 0.01 eV above the valence-band top, (+3/+2) lies 0.03 eV above the valence-band top and (+2/−2) lies 0.57 eV above the valence-band top. A carrier in a wide orbital is counted from its band edge there, and moves with it from r²SCAN to HSE06. The energy of so spread a hole depends on the cell. At its one k-point, the perfect crystal's highest filled level lies 0.14 eV below the valence-band top.", "With the Fermi level at the valence-band top, La on Sr's site and a distant vacancy of La together cost 0.8 eV less, so there this vacancy may turn into such a pair. Whether a charge more positive than 0 is stable isn't known, since that turns on an energy that this method can't give.", "These numbers aren't settled, and are only for information. The charges that came out stable are +2 and −2. With the Fermi level at the valence-band top, the formation energy came out at 1.84 eV at a charge of +4, 1.58 eV at +2, 2.52 eV at +1 and 3.28 eV or less at 0. A bound isn't a run's energy, but that of the next charge with a weakly bound carrier added. Counted from the valence-band top, the runs put the level (+2/−2) at 0.57 eV.", "With the Fermi level at the valence-band top, the formation energy is 3.31 eV at a charge of −1. By these runs that charge is never stable.", "No growth is in equilibrium with so unstable a crystal. Its own atoms' chemical potentials are on average 0.07 eV higher than those that are used, and one element's may be many times that, which would shift the formation energies, but not the levels."], "on_the_method": {"known_error": "This sort of defect wasn't checked systematically, but donors' levels deeper than 0.1 eV were 0.4 eV from measured ones on average, and anion vacancies' 0.6 eV; formation energies were 0.5 eV off for Schottky and Frenkel pairs, nearly all in halides, and a like calculation of neutral oxygen vacancies was 0.8 eV off."}}, "run_times": {"this_property": ["Our DFT code, r²SCAN single point, 2 runs (4 atoms): 5 s (108 k-points) and 9 s (338 k-points) on 4 vCPUs (AMD EPYC).", "Our DFT code, r²SCAN single point with band energies, 3 runs (4 atoms): from 5 s (108 k-points, bands at 8 k-points) to 11 s (108 k-points, bands at 69 k-points) on 4 vCPUs (AMD EPYC), summing to 24 s.", "Our DFT code, HSE06 single point (4 atoms, 108 k-points): 16 s on 16 vCPUs (AMD EPYC).", "Our DFT code, r²SCAN DFPT Γ-point phonons, permittivity and Born charges with their ground state (4 atoms, 196 k-points, further k-points of its own for the field's response): 23 s on 16 vCPUs (AMD EPYC).", "pydefect, finite-size charge corrections, 29 runs: 2 to 4 s each on 4 vCPUs, summing to 72 s.", "Its runs, timed or not, include those on the perfect crystal, and any on an element, but not those behind its hull of competing phases."]}}